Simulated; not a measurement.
{"formula": "Sc5RuGa2", "space_group": "Pbam", "property": "orbital make-up of the electronic states", "method": {"name": "r²SCAN, with Löwdin's projections of the states", "program": "our DFT code", "known_error": "In our tests on 61 crystals, our DFT code and VASP agreed within 0.05 eV on a centre and 1 point on a share nine times in ten, but another choice of orbitals often changes a share by 10 to 60% of itself, and typically moves a centre by 0.1 eV, or by 0.3 for an early metal's d and 0.7 for a metal's p."}, "notes": ["Our DFT code projects the states on free atoms' orbitals, made orthogonal by Löwdin's method, and our own script averages over energy, so counts and shares are approximate.", "A shell's centre is the mean energy of the middle 80% of its filled states, over all its element's atoms, and its marks are the means around their 10% and 90% points. Its count includes its share of the bonds, so a formally empty shell has one too.", "Energies are from the Fermi level, and states are counted down to −12 eV, or −17 for Sc 3d, Ga 4s and Ga 4p. A shell may have gaps between its marks, so its centre is a mean and needn't be a level. Weight in a distant band can pull a mark far out, and the centre too.", "Densities of states are of both spins, and are converged to about 5%, except beside narrow peaks and in dips. Those at the Fermi level are averaged over about 0.1 eV, so beside a steep edge they take in its tail.", "The rest of the states lies in shells that aren't named, such as most elements' outer s, or in no orbital, as between the atoms. Most metals' empty p shells aren't projected on, so their neighbours' counts and shares take in part of that weight.", "The d shell of Sc is wide enough to take in part of the neighbours' states, so its weight in the filled states and at the Fermi level can be too high."], "values": {"filled_shells": {"Sc 3d": {"electrons_per_atom": 1.8, "centre_eV": -1.6, "lower_mark_eV": -3.9, "upper_mark_eV": -0.3}, "Ru 4d": {"electrons_per_atom": 7.6, "centre_eV": -2.24, "lower_mark_eV": -2.9, "upper_mark_eV": -1.4}, "Ga 4s": {"electrons_per_atom": 1.3, "centre_eV": -6.43, "lower_mark_eV": -7.5, "upper_mark_eV": -3.6}, "Ga 4p": {"electrons_per_atom": 2.7, "centre_eV": -1.99, "lower_mark_eV": -3.9, "upper_mark_eV": -0.5}}, "states_at_the_fermi_level_per_eV_per_atom": 0.62, "mean_states_per_eV_per_atom_in_ranges_from_the_fermi_level": {"−1.5 to 0 eV": 0.71, "−0.3 to 0 eV": 0.56, "0 to 0.3 eV": 0.46, "0 to 1.5 eV": 0.93}, "shares_at_the_fermi_level_percent": {"Sc 3d": 65, "Ga 4p": 20, "Ru 4d": 5, "Ga 4s": 1, "the rest": 10}, "states_at_the_fermi_level_per_eV_per_atom_of_its_element": {"Sc 3d": 0.64, "Ru 4d": 0.24, "Ga 4s": 0.014, "Ga 4p": 0.48}}, "structure": {"cell": {"a": 6.118, "b": 11.412, "c": 4.515}, "sites": [["Sc", "2a", 0, 0, 0], ["Sc", "4g", 0.1252, 0.2811, 0], ["Sc", "4h", 0.1722, 0.5968, 0.5], ["Ru", "2c", 0, 0.5, 0], ["Ga", "4h", 0.1249, 0.8488, 0.5]], "relaxed_in": "r²SCAN", "starting_structure": "a calculated one from the Alexandria database"}, "ground_state": {"method": "r²SCAN", "program": "our DFT code", "energy_above_hull_meV_per_atom": 37, "magnetic_order": "none"}, "notes_on_the_results": {"notes": ["Within 1.5 eV of the Fermi level the density of states, per eV and atom and averaged over about 0.1 eV, is highest (1.38) at +0.80 eV. Within 1.5 eV of the Fermi level it is lowest (0.35) at +0.25 eV."]}, "run_times": {"this_property": ["Our DFT code, r²SCAN single point with density of states (16 atoms, 144 k-points, 990-point k-mesh for the density of states): 53 s on 16 vCPUs (AMD EPYC)."]}}